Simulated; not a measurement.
{"subject": "A step of wet etching: the Si–Si bond of Si(OSiH₃)(SiH₃)(OH)–SiH₃, attacked in water by H₂O₂, as an oxidant, with 3 further water molecules", "context": "The cluster is a free molecule that stands for one site of silicon with oxygen, with no lattice to hold it. The etchant is met in peroxide baths. Clusters and etchants are crossed systematically, so this needn't be a workable etch, and one step's rate isn't a film's etch rate.", "cluster_smiles": "O[Si:1]([SiH3])(O[SiH3])[SiH3:2]", "etchant_smiles": "[OH:3][OH:4]", "numbered_atoms": "1 is the centre, 2 leaves it, and 3 or an atom like it attacks, and parts from 4. Protons on N, O, S and halogens are free to move, so the names are of the starting forms.", "total_charge": 0, "method": {"search": "A learned potential (OrbMol-v2), with a correction for the solvent that we fitted to DFT, searched at random for the complexes, intermediates and saddles, with protons passing directly or by way of the other molecules. It kept only paths on which the named etchant breaks the named bond, though a water may bind the centre too, and which leave the cluster's other bonds whole. So an attack by another of the molecules, on another bond or on a capping group may be faster. Most of that search ran on a quicker network that we taught to copy the potential, which then refined the lowest. All structures are closed shells, so no path by way of radicals, or of the solid's own electrons and holes, was searched.", "structures_and_vibrations": "B3LYP-D4 in PySCF, in a C-PCM continuum of water with SMD's radii (but at least 2 Å for metals), then converged the lowest candidates, followed each saddle downhill to both its ends by relaxations in short steps, and gave the vibrations, by differences of its forces. Its basis is def2-SVP on H to F, and def2-TZVP on heavier atoms without the main groups' f functions, with diffuse functions on N, chalcogens and halogens. Every structure, vibration and energy here is from DFT or beyond. ", "energies": "Final energies are single points by PySCF, in the def2-TZVPD basis with density fitting, in SMD's continuum of water at 25 °C, with SMD18's radii for Br and I and at least 2 Å for each metal. Elements past Kr have def2's scalar-relativistic core potentials, and there is no other relativity, no spin–orbit coupling and no counterpoise correction. The second continuum is C-PCM, with 1.2 times the van der Waals radii (1.32 Å for H, and at least 2.4 Å for metals) and no surface tensions. The values in a vacuum are on the same structures. There most ions with two or more negative charges don't bind their last electrons, which only the basis holds in. CCSD(T) is a composite estimate of its basis limit in a vacuum, with ωB97M-V's solvation energy added: Hartree–Fock in quadruple zeta, MP2's correlation extrapolated from triple and quadruple zeta (both by PySCF), and Psi4's DLPNO-CCSD(T) less its local MP2 in triple zeta, with its normal cut-offs, but for a tight one on pairs and looser ones on triples. The bases are jun-cc-pV(n+d)Z for H, B to F and Al to Cl, cc-pwCVnZ for the d block, and aug-cc-pwCVnZ less its highest diffuse shell for the heavier p block, with core potentials from Cu on. The d block's outer cores and the heavier p block's d shells are correlated, and other cores are frozen. On 14 small reactions of ours, the local approximation was 0.014 eV (0.6% of their mean size) from canonical CCSD(T) on average, and at most 0.04 eV (3%), and bound every complex a little too weakly.", "charges_and_bond_orders": "Charges, Wiberg's bond orders (both in intrinsic atomic orbitals) and frontier levels are ωB97M-V's in SMD. Atoms are numbered by their lines in that point's own structure, and angles are in degrees.", "free_energies": "A free energy adds to each method's energy the zero-point and thermal terms of a rigid rotor and harmonic oscillator, with Grimme's free-rotor entropy for soft modes, at 1 mol/L. Each state is the lowest arrangement that was found for it, with no symmetry number or entropy of conformers, so values are for one bond. Changes of conformer and of hydrogen bonds, the moves of protons away from an intermediate's centre or within the reactants' and products' complexes, and a metal's uptake of water are all taken to be fast.", "barriers_and_rates": "The barrier is the largest rise in free energy along the path, from the separate reactants, their complex, or any intermediate that is reached before that rise's top. B3LYP-D4, with estimated thermal terms, judges which minima off the path are so reached. But where such a minimum seemed deep enough to raise the barrier, and its way in lay within about 30 kJ/mol of that top, ωB97M-V at 25 °C settles it for all methods. Every method's barrier is along the path that is lowest by ωB97M-V, which needn't be its own lowest. Rates are Eyring's, with no tunnelling or recrossing. The continuum is that of pure water at 25 °C at every temperature, which is a rough stand-in for a hot or concentrated bath, and its own entropy is counted in the energy. Bringing molecules together costs a gas's entropy here, so a barrier from the separate reactants probably grows too fast with temperature, by roughly 15 kJ/mol in 100 K, and these rates give no reliable activation energy."}, "known_errors": "These calculations missed their check against measurements, in every method. On 31 measured rates of molecules in water, ωB97M-V's barriers are 13 kJ/mol (17%) off on average, which is over a hundredfold in rate. It orders 49 of 53 clearly different pairs of molecules' rates rightly, but its differences are about as far off as the measured ones are large. Against 19 etch rates of Si, Ge and their compounds, each taken as one site's barrier, it's 27 kJ/mol (30%) off, and orders only 16 of 21 clear pairs rightly, so it doesn't predict selectivities. Its 22 activation energies are 30 kJ/mol (51%) too low on average. No molecule tested an oxidation, fluoride's attack on Si, or any bond of Si or Ge but Si–O, and nothing tested HfO₂, ZrO₂, a low-k film or any III–V compound but AlN. For Si–Si and Si–H bonds, ωB97M-V's barriers are 4 kJ/mol (5%) off on average against five etch rates of silicon, in baths with no oxidant. In our oxidations by peroxides, ωB97M-V is on average 14 kJ/mol (about 12% of the barrier) above CCSD(T) at 100 highest saddles whose O–O is over 1.7 Å, by up to 49, but on average level with it at 292 shorter ones. So a barrier with a long O–O is probably too high, and its choice between two mechanisms with unlike O–O lengths is unreliable. The products' complex is the lowest oxidised form that was found, which may lie further steps beyond the last saddle. In our own tests, three new searches in place of the one, with an earlier and less thorough way of following them up, moved 102 barriers by 4 kJ/mol (6%) on average, 13 of them by over 10, and by at most 26. Converging and vibrating the structures again in a triple-zeta basis on every atom moved 21 smaller cases' barriers by 1.2 kJ/mol (1.4%) on average, and by at most 4. The forces leave out the grid's response. Adding it, on a finer grid, moved 34 structures' free energies by 0.3 kJ/mol on average (0.4% of a typical barrier), and by at most 3.", "separate_reactants": {"about": "The zero of every level is the cluster alone at 1 mol/L, and the etchant together with its waters at 1 mol/L, each in the continuum.", "cluster": {"centre": "Si2", "centre's_charge": 1.07, "centre's_neighbours": [{"atoms": "Si2–Si4", "group": "SiH₃, which leaves", "length_ang": 2.353, "bond_order": 0.93, "charge": 0.34}, {"atoms": "Si2–O1", "group": "OH", "length_ang": 1.662, "bond_order": 0.76, "charge": -0.9, "hydrogen_bonds_accepted": 0, "angle_from_the_leaving_atom": 111}, {"atoms": "Si2–Si3", "group": "SiH₃", "length_ang": 2.353, "bond_order": 0.93, "charge": 0.33, "angle_from_the_leaving_atom": 115}, {"atoms": "Si2–O5", "group": "O(Si)", "length_ang": 1.649, "bond_order": 0.72, "charge": -1.01, "hydrogen_bonds_accepted": 0, "angle_from_the_leaving_atom": 106}], "highest_filled_eV": -9.19, "lowest_empty_eV": 0.792}, "etchant_with_its_waters": {"molecules": "H₂O₂ + 3 H₂O", "highest_filled_eV": -10.452}}, "mechanism": "oxidation in several steps", "lowest_path_found": [{"point": "the reactants' complex", "molecules": "Si₄H₁₀O₂ + H₂O₂ + 3 H₂O", "free_energy_at_25_C_kJ_per_mol": {"ωB97M-V": 24.9, "PBE0-D3(BJ)": 18.8, "r²SCAN-D4": 18.8, "LC-ωPBE-D3(BJ)": 23.5, "ωB97M-V in C-PCM": 27.2}, "energy_without_thermal_terms_by_ωB97M-V_kJ_per_mol": -37.9, "centre": "Si2", "centre's_charge": 1.03, "centre's_neighbours": [{"atoms": "Si2–Si6", "group": "SiH₃, which leaves", "length_ang": 2.348, "bond_order": 0.95, "charge": 0.36}, {"atoms": "Si2–O1", "group": "OH", "length_ang": 1.656, "bond_order": 0.77, "charge": -0.88, "hydrogen_bonds_accepted": 1, "angle_from_the_leaving_atom": 107}, {"atoms": "Si2–Si3", "group": "SiH₃", "length_ang": 2.361, "bond_order": 0.93, "charge": 0.32, "angle_from_the_leaving_atom": 115}, {"atoms": "Si2–O4", "group": "O(Si)", "length_ang": 1.67, "bond_order": 0.69, "charge": -1.0, "hydrogen_bonds_accepted": 1, "angle_from_the_leaving_atom": 108}]}, {"point": "saddle 1", "what": "Between the two ends of its descents, Si2–O7 forms, H22 moves from O7 to O9, H28 moves from O9 to O11 and H29 moves from O11 to O1.", "unstable_mode_per_cm": "623i", "that_mode_mostly_changes": ["O9–H28", "O11–H28"], "free_energy_at_25_C_kJ_per_mol": {"ωB97M-V": 75.8, "PBE0-D3(BJ)": 72.3, "r²SCAN-D4": 57.2, "LC-ωPBE-D3(BJ)": 77.6, "ωB97M-V in C-PCM": 81.3}, "energy_without_thermal_terms_by_ωB97M-V_kJ_per_mol": 23.8, "centre": "Si2", "centre's_charge": 1.09, "centre's_neighbours": [{"atoms": "Si2–Si6", "group": "SiH₃, which leaves", "length_ang": 2.367, "bond_order": 0.88, "charge": 0.29}, {"atoms": "Si2–O1", "group": "OH", "length_ang": 1.71, "bond_order": 0.66, "charge": -0.86, "hydrogen_bonds_accepted": 1, "angle_from_the_leaving_atom": 121}, {"atoms": "Si2–Si3", "group": "SiH₃", "length_ang": 2.362, "bond_order": 0.9, "charge": 0.29, "angle_from_the_leaving_atom": 123}, {"atoms": "Si2–O4", "group": "O(Si)", "length_ang": 1.76, "bond_order": 0.53, "charge": -1.04, "hydrogen_bonds_accepted": 0, "angle_from_the_leaving_atom": 90}, {"atoms": "Si2–O7", "group": "O(O)", "length_ang": 1.891, "bond_order": 0.44, "charge": -0.52, "hydrogen_bonds_accepted": 1, "angle_from_the_leaving_atom": 85}], "other_changing_bonds": [{"atoms": "O1–H29", "length_ang": 1.557, "bond_order": 0.17}, {"atoms": "O7–H22", "length_ang": 1.549, "bond_order": 0.18}, {"atoms": "O9–H22", "length_ang": 1.027, "bond_order": 0.66}, {"atoms": "O9–H28", "length_ang": 1.224, "bond_order": 0.41}, {"atoms": "O11–H28", "length_ang": 1.197, "bond_order": 0.43}, {"atoms": "O11–H29", "length_ang": 1.024, "bond_order": 0.66}]}, {"point": "intermediate 1", "what": "an adduct", "molecules": "Si₄H₁₂O₄ + 3 H₂O", "free_energy_at_25_C_kJ_per_mol": {"ωB97M-V": 66.6, "PBE0-D3(BJ)": 68.9, "r²SCAN-D4": 61.7, "LC-ωPBE-D3(BJ)": 69.6, "ωB97M-V in C-PCM": 64.3}, "energy_without_thermal_terms_by_ωB97M-V_kJ_per_mol": 5.3, "centre": "Si2", "centre's_charge": 1.02, "centre's_neighbours": [{"atoms": "Si2–Si6", "group": "SiH₃, which leaves", "length_ang": 2.352, "bond_order": 0.92, "charge": 0.32}, {"atoms": "Si2–O1", "group": "OH₂", "length_ang": 2.042, "bond_order": 0.33, "charge": -0.72, "hydrogen_bonds_accepted": 0, "angle_from_the_leaving_atom": 89}, {"atoms": "Si2–Si3", "group": "SiH₃", "length_ang": 2.353, "bond_order": 0.93, "charge": 0.34, "angle_from_the_leaving_atom": 122}, {"atoms": "Si2–O4", "group": "O(Si)", "length_ang": 1.747, "bond_order": 0.55, "charge": -1.02, "hydrogen_bonds_accepted": 1, "angle_from_the_leaving_atom": 95}, {"atoms": "Si2–O7", "group": "O(O)", "length_ang": 1.737, "bond_order": 0.65, "charge": -0.54, "hydrogen_bonds_accepted": 0, "angle_from_the_leaving_atom": 119}]}, {"point": "saddle 2", "what": "Between the two ends of its descents, Si6–O7 forms, Si2–Si6 breaks, O7–O8 breaks, H22 moves from O10 to O11, H24 moves from O11 to O8 and H26 moves from O1 to O10.", "unstable_mode_per_cm": "405i", "that_mode_mostly_changes": ["O7–O8", "Si6–O7"], "free_energy_at_25_C_kJ_per_mol": {"ωB97M-V": 96.1, "PBE0-D3(BJ)": 83.7, "r²SCAN-D4": 53.0, "LC-ωPBE-D3(BJ)": 115.3, "ωB97M-V in C-PCM": 98.5}, "energy_without_thermal_terms_by_ωB97M-V_kJ_per_mol": 35.0, "centre": "Si2", "centre's_charge": 1.19, "centre's_neighbours": [{"atoms": "Si2–Si6", "group": "SiH₃, which leaves", "length_ang": 2.464, "bond_order": 0.67, "charge": 0.27}, {"atoms": "Si2–O1", "group": "OH₂", "length_ang": 1.873, "bond_order": 0.41, "charge": -0.71, "hydrogen_bonds_accepted": 0, "angle_from_the_leaving_atom": 168}, {"atoms": "Si2–Si3", "group": "SiH₃", "length_ang": 2.365, "bond_order": 0.88, "charge": 0.3, "angle_from_the_leaving_atom": 96}, {"atoms": "Si2–O4", "group": "O(Si)", "length_ang": 1.659, "bond_order": 0.68, "charge": -1.01, "hydrogen_bonds_accepted": 0, "angle_from_the_leaving_atom": 99}, {"atoms": "Si2–O7", "group": "O(O)", "length_ang": 1.702, "bond_order": 0.7, "charge": -0.57, "hydrogen_bonds_accepted": 0, "angle_from_the_leaving_atom": 72}], "other_changing_bonds": [{"atoms": "O1–H26", "length_ang": 1.028, "bond_order": 0.64}, {"atoms": "Si6–O7", "length_ang": 2.536, "bond_order": 0.14}, {"atoms": "O7–O8", "length_ang": 1.612, "bond_order": 0.81}, {"atoms": "O10–H26", "length_ang": 1.532, "bond_order": 0.19}]}, {"point": "the products' complex", "molecules": "Si₄H₁₀O₃ + 4 H₂O", "free_energy_at_25_C_kJ_per_mol": {"ωB97M-V": -527.6, "PBE0-D3(BJ)": -506.2, "r²SCAN-D4": -521.7, "LC-ωPBE-D3(BJ)": -516.9, "ωB97M-V in C-PCM": -528.8}, "energy_without_thermal_terms_by_ωB97M-V_kJ_per_mol": -591.7, "centre": "Si2", "centre's_charge": 1.52, "centre's_neighbours": [{"atoms": "Si2–Si6", "group": "SiH₃(O), which leaves", "length_ang": 3.142, "bond_order": 0, "charge": 1.03}, {"atoms": "Si2–O1", "group": "OH", "length_ang": 1.64, "bond_order": 0.75, "charge": -0.91, "hydrogen_bonds_accepted": 1}, {"atoms": "Si2–Si3", "group": "SiH₃", "length_ang": 2.339, "bond_order": 0.9, "charge": 0.32}, {"atoms": "Si2–O4", "group": "O(Si)", "length_ang": 1.629, "bond_order": 0.74, "charge": -1.01, "hydrogen_bonds_accepted": 0}, {"atoms": "Si2–O8", "group": "O(Si)", "length_ang": 1.649, "bond_order": 0.7, "charge": -1.01, "hydrogen_bonds_accepted": 1}]}], "barrier": {"at_25_C_kJ_per_mol": {"ωB97M-V": 96.1, "PBE0-D3(BJ)": 83.7, "r²SCAN-D4": 61.7, "LC-ωPBE-D3(BJ)": 115.3, "ωB97M-V in C-PCM": 98.5}, "range_over_the_methods_kJ_per_mol": 53.6, "that_range_as_percent_of_ωB97M-V's_barrier": 56, "by_ωB97M-V_it_runs": "from the separate reactants to saddle 2", "its_parts_by_ωB97M-V_kJ_per_mol": {"energy_in_a_vacuum": 6.1, "the_continuum": 28.9, "zero_point_energy": 3.5, "thermal_enthalpy": -2.4, "minus_T_times_entropy": 60.0}, "the_same_rise_by_the_structures'_B3LYP-D4_kJ_per_mol": 86.1}, "rates": [{"celsius": 25, "barrier_by_ωB97M-V_kJ_per_mol": 96.1, "log10_of_the_rate_per_second_with_1_mol_per_L_of_etchant": {"ωB97M-V": -4.0, "PBE0-D3(BJ)": -1.9, "r²SCAN-D4": 2.0, "LC-ωPBE-D3(BJ)": -7.4, "ωB97M-V in C-PCM": -4.5}, "log10_of_the_dilute_rate_constant_from_the_separate_reactants_by_ωB97M-V_L_per_mol_s": -4.0}, {"celsius": 80, "barrier_by_ωB97M-V_kJ_per_mol": 107.3, "log10_of_the_rate_per_second_with_1_mol_per_L_of_etchant": {"ωB97M-V": -3.0, "PBE0-D3(BJ)": -1.2, "r²SCAN-D4": 2.2, "LC-ωPBE-D3(BJ)": -5.8, "ωB97M-V in C-PCM": -3.4}}], "another_path": {"mechanism": "oxidation in several steps", "points": ["the reactants' complex", {"point": "saddle 3", "what": "Between the two ends of its descents, Si2–O7 forms and H25 moves from O7 to O9.", "unstable_mode_per_cm": "334i", "that_mode_mostly_changes": ["O7–H25", "O9–H25"], "free_energy_at_25_C_kJ_per_mol": {"ωB97M-V": 62.5, "PBE0-D3(BJ)": 60.2, "r²SCAN-D4": 48.9, "LC-ωPBE-D3(BJ)": 63.5, "ωB97M-V in C-PCM": 62.9}, "energy_without_thermal_terms_by_ωB97M-V_kJ_per_mol": 9.0, "note": "By ωB97M-V, with the thermal terms, it lies under a neighbouring minimum, and so is no barrier from that side.", "centre": "Si2", "centre's_charge": 1.07, "centre's_neighbours": [{"atoms": "Si2–Si6", "group": "SiH₃, which leaves", "length_ang": 2.361, "bond_order": 0.9, "charge": 0.31}, {"atoms": "Si2–O1", "group": "OH", "length_ang": 1.709, "bond_order": 0.67, "charge": -0.86, "hydrogen_bonds_accepted": 1, "angle_from_the_leaving_atom": 119}, {"atoms": "Si2–Si3", "group": "SiH₃", "length_ang": 2.357, "bond_order": 0.91, "charge": 0.31, "angle_from_the_leaving_atom": 123}, {"atoms": "Si2–O4", "group": "O(Si)", "length_ang": 1.74, "bond_order": 0.56, "charge": -1.04, "hydrogen_bonds_accepted": 0, "angle_from_the_leaving_atom": 93}, {"atoms": "Si2–O7", "group": "O(O)", "length_ang": 1.997, "bond_order": 0.36, "charge": -0.47, "hydrogen_bonds_accepted": 1, "angle_from_the_leaving_atom": 85}], "other_changing_bonds": [{"atoms": "O7–H25", "length_ang": 1.281, "bond_order": 0.35}, {"atoms": "O9–H25", "length_ang": 1.147, "bond_order": 0.49}]}, {"point": "intermediate 2", "what": "an adduct", "molecules": "Si₄H₁₁O₄⁻ + H₃O⁺ + 2 H₂O", "free_energy_at_25_C_kJ_per_mol": {"ωB97M-V": 76.5, "PBE0-D3(BJ)": 74.0, "r²SCAN-D4": 60.3, "LC-ωPBE-D3(BJ)": 82.2, "ωB97M-V in C-PCM": 80.2}, "energy_without_thermal_terms_by_ωB97M-V_kJ_per_mol": 6.6, "centre": "Si2", "centre's_charge": 1.11, "centre's_neighbours": [{"atoms": "Si2–Si6", "group": "SiH₃, which leaves", "length_ang": 2.368, "bond_order": 0.87, "charge": 0.29}, {"atoms": "Si2–O1", "group": "OH", "length_ang": 1.722, "bond_order": 0.63, "charge": -0.83, "hydrogen_bonds_accepted": 1, "angle_from_the_leaving_atom": 119}, {"atoms": "Si2–Si3", "group": "SiH₃", "length_ang": 2.364, "bond_order": 0.9, "charge": 0.3, "angle_from_the_leaving_atom": 125}, {"atoms": "Si2–O4", "group": "O(Si)", "length_ang": 1.772, "bond_order": 0.52, "charge": -1.05, "hydrogen_bonds_accepted": 0, "angle_from_the_leaving_atom": 90}, {"atoms": "Si2–O7", "group": "O(O)", "length_ang": 1.851, "bond_order": 0.47, "charge": -0.53, "hydrogen_bonds_accepted": 1, "angle_from_the_leaving_atom": 85}]}, {"point": "saddle 4", "what": "Between the two ends of its descents, Si6–O7 forms, Si2–Si6 breaks, O7–O8 breaks and H29 moves from O11 to O8.", "unstable_mode_per_cm": "474i", "that_mode_mostly_changes": ["O7–O8", "Si6–O7"], "free_energy_at_25_C_kJ_per_mol": {"ωB97M-V": 105.7, "PBE0-D3(BJ)": 91.5, "r²SCAN-D4": 54.7, "LC-ωPBE-D3(BJ)": 126.2, "ωB97M-V in C-PCM": 105.4}, "energy_without_thermal_terms_by_ωB97M-V_kJ_per_mol": 43.3, "centre": "Si2", "centre's_charge": 1.2, "centre's_neighbours": [{"atoms": "Si2–Si6", "group": "SiH₃, which leaves", "length_ang": 2.439, "bond_order": 0.7, "charge": 0.33}, {"atoms": "Si2–O1", "group": "OH", "length_ang": 1.711, "bond_order": 0.64, "charge": -0.85, "hydrogen_bonds_accepted": 1, "angle_from_the_leaving_atom": 122}, {"atoms": "Si2–Si3", "group": "SiH₃", "length_ang": 2.36, "bond_order": 0.89, "charge": 0.29, "angle_from_the_leaving_atom": 124}, {"atoms": "Si2–O4", "group": "O(Si)", "length_ang": 1.733, "bond_order": 0.56, "charge": -1.03, "hydrogen_bonds_accepted": 0, "angle_from_the_leaving_atom": 88}, {"atoms": "Si2–O7", "group": "O(O)", "length_ang": 1.768, "bond_order": 0.57, "charge": -0.56, "hydrogen_bonds_accepted": 1, "angle_from_the_leaving_atom": 73}], "other_changing_bonds": [{"atoms": "Si6–O7", "length_ang": 2.549, "bond_order": 0.16}, {"atoms": "O7–O8", "length_ang": 1.652, "bond_order": 0.76}, {"atoms": "O8–H29", "length_ang": 1.518, "bond_order": 0.19}, {"atoms": "O11–H29", "length_ang": 1.035, "bond_order": 0.64}]}, "the products' complex"], "barrier_at_25_C_kJ_per_mol": {"ωB97M-V": 105.7, "PBE0-D3(BJ)": 91.5, "r²SCAN-D4": 60.3, "LC-ωPBE-D3(BJ)": 126.2, "ωB97M-V in C-PCM": 105.4}}, "net_reaction": {"about": "That bond's reaction with the neutral reagent, between separate molecules in the continuum with no explicit water, each at 1 mol/L but for water, which is pure. The path's own products may differ from these, as by taking up water. Against eight measured equilibria, ωB97M-V's net reactions are 28 kJ/mol (109%) too favourable for the four in which HF replaces a borate's OH, and 6 (47%) off on average for the rest.", "smiles": "OO + O[Si]([SiH3])([SiH3])O[SiH3] >> O + O[Si]([SiH3])(O[SiH3])O[SiH3]", "free_energy_at_25_C_kJ_per_mol": {"ωB97M-V": -546.3, "PBE0-D3(BJ)": -519.6, "r²SCAN-D4": -535.3, "LC-ωPBE-D3(BJ)": -534.8, "CCSD(T)": -555.8, "ωB97M-V in C-PCM": -548.1}, "energy_without_thermal_terms_by_ωB97M-V_kJ_per_mol": -563.4}, "other_saddles_or_held_points": {"about": "These are the structures' own B3LYP-D4 energies, with no thermal terms, above the reactants' complex. None is on the paths above.", "list": [{"between": ["intermediate 2", "intermediate 1"], "is_a_saddle": true, "energy_kJ_per_mol": 68.0, "changing_bonds_ang": ["O–H 1.25", "O–H 1.17"]}, {"between": ["the reactants' complex", "the products' complex"], "is_a_saddle": true, "energy_kJ_per_mol": 83.7, "changing_bonds_ang": ["Si–Si 2.46", "Si–O 1.79", "Si–O 2.56", "O–O 1.61", "O–H 1.54", "O–H 1.38", "O–H 1.08", "O–H 1.03"]}]}, "starts_in_the_search": 8633, "series": ["Si(SiH₃)(OH)R–SiH₃, in which what changes is the group R on the centre", "Si(OSiH₃)(SiH₃)(OH)–SiH₃ with each etchant"], "structures_ang": {"the separate cluster": ["O 1.835 -0.518 0.989", "Si 0.522 0.165 0.232", "Si 0.935 -0.160 -2.062", "Si 0.239 2.407 0.884", "O -0.864 -0.613 0.672", "Si -1.834 -1.936 0.521", "H 1.948 -0.393 1.944", "H -0.222 0.324 -2.860", "H 2.146 0.598 -2.476", "H 1.149 -1.601 -2.360", "H 1.430 3.215 0.508", "H 0.049 2.498 2.357", "H -0.956 2.988 0.215", "H -3.223 -1.529 0.833", "H -1.396 -2.989 1.469", "H -1.759 -2.456 -0.867"], "the reactants' complex": ["O -1.054 -0.585 -0.963", "Si 0.558 -0.260 -1.157", "Si 0.833 1.389 -2.824", "O 1.185 0.312 0.281", "Si 1.521 1.772 1.002", "Si 1.607 -2.307 -1.628", "O -1.554 -1.471 2.215", "O -1.889 -2.223 1.034", "O -2.605 1.509 -0.608", "O -2.142 1.230 2.039", "O 1.108 -1.714 2.312", "H -1.673 0.206 -0.899", "H 0.655 0.772 -4.165", "H -0.167 2.478 -2.665", "H 2.196 1.980 -2.747", "H 2.968 2.058 0.865", "H 0.734 2.836 0.336", "H 1.158 1.668 2.432", "H 3.061 -2.089 -1.847", "H 1.023 -2.903 -2.858", "H 1.429 -3.257 -0.498", "H -0.567 -1.617 2.306", "H -1.607 -1.622 0.293", "H -2.168 2.312 -0.931", "H -2.486 1.520 0.379", "H -1.944 0.265 2.106", "H -2.902 1.372 2.623", "H 1.421 -2.564 1.965", "H 1.298 -1.067 1.603"], "saddle 1": ["O -0.134 -1.109 -0.311", "Si -0.077 0.594 -0.163", "Si -1.179 1.789 -1.878", "O -1.435 0.617 0.957", "Si -2.691 1.462 1.546", "Si 1.287 1.622 1.474", "O 1.503 0.525 -1.199", "O 1.289 -0.119 -2.493", "O 3.485 -0.865 -0.361", "O -2.419 -2.390 0.504", "O 1.906 -2.578 0.256", "H -0.965 -1.530 0.017", "H -2.039 0.900 -2.715", "H -2.108 2.802 -1.292", "H -0.282 2.530 -2.808", "H -2.367 2.906 1.712", "H -3.068 0.918 2.878", "H -3.881 1.365 0.656", "H 0.634 2.882 1.934", "H 2.687 1.976 1.105", "H 1.369 0.733 2.671", "H 2.777 -0.216 -0.722", "H 0.889 -0.971 -2.230", "H 4.054 -1.115 -1.108", "H 1.934 -3.348 -0.337", "H -2.660 -2.158 1.415", "H -2.330 -3.356 0.512", "H 2.768 -1.808 -0.054", "H 1.052 -2.059 0.033"], "intermediate 1": ["O 1.688 0.013 -0.725", "Si 0.027 -0.260 0.431", "Si 1.156 -2.015 1.518", "O -1.514 -0.533 1.206", "Si -2.278 -0.783 2.635", "Si 0.224 1.969 1.156", "O -0.628 -0.564 -1.148", "O -2.069 -0.488 -1.280", "O 1.043 1.891 -2.485", "O 2.421 -2.276 -1.876", "O -1.699 2.120 -2.280", "H 1.997 -0.804 -1.210", "H 2.630 -2.021 1.336", "H 0.872 -1.922 2.978", "H 0.622 -3.325 1.051", "H -3.708 -0.425 2.473", "H -2.178 -2.209 3.037", "H -1.681 0.055 3.705", "H 0.255 1.986 2.645", "H -0.985 2.733 0.739", "H 1.424 2.697 0.669", "H 0.062 2.018 -2.420", "H -2.362 -0.571 -0.338", "H 1.428 2.758 -2.287", "H -1.912 2.760 -1.582", "H 2.262 -2.305 -2.833", "H 3.367 -2.471 -1.777", "H -1.981 1.253 -1.915", "H 1.518 0.717 -1.422"], "saddle 2": ["O 0.188 -1.208 0.719", "Si 0.741 0.154 -0.442", "Si 2.667 -1.127 -0.938", "O 0.878 1.167 0.864", "Si 0.462 2.649 1.436", "Si 1.054 1.801 -2.246", "O -0.683 0.174 -1.372", "O -1.983 -0.728 -1.061", "O -0.770 -3.259 -0.662", "O -1.314 -0.671 2.721", "O -3.077 0.527 1.093", "H -0.135 -2.062 0.319", "H 3.500 -1.363 0.275", "H 3.525 -0.463 -1.957", "H 2.281 -2.461 -1.482", "H 0.822 2.703 2.872", "H 1.194 3.710 0.700", "H -0.996 2.872 1.278", "H 1.127 1.175 -3.598", "H 0.057 2.909 -2.325", "H 2.381 2.468 -2.040", "H -2.013 -0.139 2.253", "H -1.623 -1.642 -1.075", "H -2.699 0.068 0.301", "H -0.140 -3.701 -1.253", "H -0.389 -0.983 1.540", "H -1.291 -3.967 -0.250", "H -0.904 -0.070 3.363", "H -2.863 1.465 0.966"], "the products' complex": ["O 0.285 1.255 -1.034", "Si 0.414 -0.374 -1.167", "Si 2.302 -1.030 -2.383", "O -0.933 -0.875 -1.934", "Si -2.447 -1.523 -1.856", "Si 1.331 -1.908 1.416", "O -1.796 0.339 1.824", "O 0.423 -1.027 0.347", "O 1.742 2.336 0.872", "O -2.242 2.130 -0.241", "O 0.206 1.782 3.043", "H 0.860 1.713 -0.346", "H 2.207 -0.499 -3.768", "H 2.395 -2.512 -2.442", "H 3.536 -0.498 -1.749", "H -2.647 -2.369 -3.055", "H -2.583 -2.343 -0.629", "H -3.449 -0.432 -1.841", "H 2.638 -2.233 0.795", "H 1.535 -1.101 2.640", "H 0.601 -3.153 1.747", "H -2.074 0.972 1.119", "H -1.201 -0.275 1.360", "H 1.844 3.298 0.815", "H 1.210 2.174 1.696", "H -1.377 1.886 -0.642", "H -2.907 1.846 -0.886", "H -0.542 1.254 2.663", "H 0.668 1.169 3.635"], "saddle 3": ["O -0.295 -1.454 0.284", "Si 0.241 0.006 0.991", "Si -1.180 0.962 2.611", "O 1.310 -0.806 2.098", "Si 2.143 -0.684 3.493", "Si 1.996 1.209 -0.031", "O -0.917 0.838 -0.407", "O -2.275 0.327 -0.354", "O -0.372 0.512 -2.749", "O -2.633 0.680 -4.105", "O 0.367 -1.963 -2.331", "H -0.054 -2.229 0.814", "H -1.901 2.185 2.168", "H -0.384 1.336 3.817", "H -2.202 -0.019 3.081", "H 1.310 -1.108 4.650", "H 2.602 0.708 3.741", "H 3.336 -1.568 3.428", "H 2.882 0.250 -0.753", "H 1.611 2.274 -0.997", "H 2.823 1.848 1.030", "H 1.323 -2.110 -2.394", "H -2.117 -0.638 -0.305", "H -1.222 0.548 -3.283", "H -0.626 0.706 -1.647", "H -3.323 0.119 -3.715", "H -2.566 0.384 -5.027", "H 0.179 -1.867 -1.364", "H -0.056 -0.447 -2.745"], "intermediate 2": ["O 0.270 -1.350 -0.264", "Si 0.186 0.035 0.756", "Si -1.735 0.216 2.122", "O 1.139 -0.815 1.985", "Si 1.578 -0.882 3.548", "Si 1.881 1.682 0.594", "O -0.634 0.969 -0.615", "O -1.973 0.458 -0.925", "O 0.513 1.156 -3.046", "O -2.233 -1.336 -3.012", "O 0.327 -1.385 -2.793", "H 0.723 -2.090 0.168", "H -1.340 0.328 3.558", "H -2.601 -0.997 2.041", "H -2.604 1.392 1.837", "H 0.677 -1.775 4.327", "H 1.559 0.458 4.194", "H 2.960 -1.423 3.653", "H 1.712 2.779 -0.401", "H 2.047 2.335 1.925", "H 3.183 1.019 0.290", "H 1.389 1.568 -2.988", "H -2.511 1.267 -0.891", "H 0.530 -0.404 -3.012", "H 0.114 1.233 -2.136", "H -2.265 -0.626 -2.328", "H -2.571 -0.931 -3.826", "H 0.349 -1.410 -1.753", "H -0.669 -1.473 -3.008"], "saddle 4": ["O 0.042 -1.317 -0.723", "Si -0.070 -0.482 0.766", "Si -2.135 -0.819 1.858", "O 0.888 -1.664 1.596", "Si 1.242 -2.269 3.072", "Si 1.577 1.184 1.446", "O -0.522 1.050 0.006", "O -1.949 1.103 -0.823", "O 0.305 0.942 -4.195", "O 1.083 2.207 -1.960", "O -1.263 -0.421 -2.710", "H 0.373 -2.224 -0.644", "H -2.035 -1.837 2.943", "H -3.189 -1.305 0.922", "H -2.653 0.431 2.484", "H 2.715 -2.278 3.265", "H 0.740 -3.662 3.187", "H 0.630 -1.458 4.156", "H 2.879 0.771 0.848", "H 1.418 2.641 1.209", "H 1.698 0.999 2.923", "H 1.050 0.434 -4.553", "H -1.985 2.064 -0.976", "H -0.635 0.069 -3.365", "H 0.681 1.481 -3.446", "H 0.496 1.814 -1.273", "H 0.939 3.164 -1.901", "H -0.672 -0.917 -2.038", "H -1.649 0.300 -2.075"]}, "run_times": ["search by a learned potential (OrbMol-v2) plus a model of solvation (29 atoms): 840 s on 32 vCPUs (AMD EPYC).", "convergence of saddles, with the descents to their ends, by B3LYP-D4 in C-PCM water, in PySCF, 8 runs (29 atoms): 606 to 1,212 s each on 8 vCPUs (AMD EPYC, Intel Xeon).", "relaxation of the lowest candidates by B3LYP-D4 in C-PCM water, in PySCF, 6 runs (17 to 29 atoms): 104 to 670 s each on 8 vCPUs (AMD EPYC, Intel Xeon).", "vibrations by B3LYP-D4 in C-PCM water, in PySCF, 9 runs (29 atoms): 541 to 827 s each on 32 vCPUs (AMD EPYC, Intel Xeon).", "def2-TZVPD single points in PySCF, in four functionals in SMD water, and in ωB97M-V also in C-PCM and a vacuum, 16 runs (3 to 29 atoms): 18 to 1,531 s each on 4 vCPUs (AMD EPYC, Intel Xeon).", "search by a learned potential (OrbMol-v2) plus a model of solvation, 3 runs (13 to 17 atoms): 121 to 186 s each on 16 vCPUs (AMD EPYC).", "relaxation of the lowest candidates by B3LYP-D4 in C-PCM water, in PySCF, 4 runs (3 to 16 atoms): 17 to 224 s each on 4 vCPUs (AMD EPYC).", "vibrations by B3LYP-D4 in C-PCM water, in PySCF, 2 runs (16 to 17 atoms): 168 to 204 s each on 16 vCPUs (AMD EPYC, Intel Xeon).", "vibrations by B3LYP-D4 in C-PCM water, in PySCF, 3 runs (3 to 13 atoms): 7 to 184 s each on 4 vCPUs (AMD EPYC, Intel Xeon).", "search by a learned potential (OrbMol-v2) plus a model of solvation, 2 runs (3 to 4 atoms): 10 to 60 s each on 4 vCPUs (AMD EPYC)."]}